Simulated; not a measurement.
{"material": "amorphous SiO₂/largely crystalline HfO₂ with an oxide layer of 75% La and 25% Ga", "family": "dipole layers between amorphous silica and largely crystalline hafnia", "design": {"dopant": "La", "codopant": "Ga", "share": 25}, "added_cations_1e14_per_cm2": {"Ga": 1.81, "La": 5.44}, "method": "Learned potentials made this structure. NEP89 quenched the two films, and PET-MAD relaxed them, and then, with every mass set to 25 u, melted the middle of the stack at 5000 K, held it at 3200 K for 4.5 ps, cooled it to 1400 K in 9 ps and then to 100 K, and relaxed it. r²SCAN at 500 eV (PAW, Γ point, dipole correction) then relaxed it for up to 12 steps, towards 0.12 eV/Å. Atoms tagged 0 stayed where the potentials put them, and those tagged 2 moved as one body. The undoped stacks' and crystalline oxides' values were calculated beforehand in the DFT code, with the same PAW files. A threshold shift is the vacuum step of a blank, which is the same stack with a layer of HfO₂, less this stack's.", "check_against_measurements": "This method missed its check: for six elements, differences between mean shifts were 0.32 V off, where 0.25 was allowed and predicting no change gives 0.44. That supports a large change's direction, and not its size. The other quantities are unchecked. No measured shift was compared for Ga.", "limits": "There is no silicon channel, gate metal or fixed charge, and the layer was put at the interface by hand. The potentials have no explicit long-range electrostatics. PET-MAD's energies favour large dipoles more than r²SCAN's do, so it probably exaggerates differences between layers. The slab's free faces can set its gap. The melt's height is fixed by an assumed volume for each oxide, which the added thickness mostly repeats.", "note": "This is one small glass. Its step scatters from glass to glass by 0.6 to 1.2 V, depending on the layer, so only the mean of many is a prediction. A state's shares are as the DFT code divides it among the atoms, and another division would give other shares.", "zero_of_the_shifts": "The blank only adds HfO₂ to HfO₂, which should shift nothing, yet its vacuum step lies 0.26 ± 0.05 V from that of the stack with no layer, for an unknown cause. So the zero of these shifts is unsure by about that much, and those from the blank were mostly more negative than the measured ones.", "threshold_shift_of_all_cells_V": {"mean": -0.557, "standard_error": 0.062, "cells": 128, "mean_from_the_stack_with_no_layer": -0.292}, "r2SCAN": {"vacuum_step_hafnia_less_silica_eV": -0.551, "slab_gap_eV": 4.267, "highest_filled_state_shares": {"O": 0.95, "Si": 0.0, "Hf": 0.05, "Ga": 0.0, "La": 0.0}, "lowest_empty_state_shares": {"O": 0.45, "Si": 0.05, "Hf": 0.09, "Ga": 0.01, "La": 0.39}, "threshold_shift_V": -1.278, "largest_force_left_eV_per_angstrom": 0.11, "dopants": {"Ga": {"effective_coordination_number": 3.94, "oxygen_bond_angstrom": 1.838, "share_of_its_oxygens_on_Si": 0.14, "share_of_its_oxygens_on_Hf": 0.71}, "La": {"effective_coordination_number": 6.07, "oxygen_bond_angstrom": 2.466, "share_of_its_oxygens_on_Si": 0.48, "share_of_its_oxygens_on_Hf": 0.55}}, "Si_O_Si_bridges": 41, "oxygens_on_one_Si": 13, "O_O_bonds": 0}, "structure_from_the_learned_potentials": {"cell_angstrom": [10.5, 10.5, 29.0], "elements": "O O Si O O Si O O O O Si Si O Si O O Si Si Si O Si O O O Si Si O O O O Si Si O O O O Si O O O O O Si O Si Si O Si O O O O Si O O O O O O O O Si O Si Si Si O O Si O O O O O Hf O O O O O O Hf Hf Hf Hf O Hf Hf O O O O O O O Hf O Hf O O O O O O Hf O Hf Hf O O Hf O Hf O O O O O Hf Hf Hf O O Hf O O O Hf O O O Hf Hf O O Hf O O O O Hf Hf O O Ga La O O O O O O O La O La La La La O O O Ga O", "tags": "10011100110111100111001010010100011010000001010000110001011001111111010121122121211112211111222221211221122211222122111111112222111221221211222211111111111111111111", "positions_angstrom": [[8.007, 7.206, 12.783], [4.109, 6.675, 7.309], [1.584, 4.051, 7.832], [10.415, 0.953, 12.938], [6.275, 5.889, 11.472], [1.925, 2.68, 10.342], [2.352, 7.379, 5.556], [8.678, 5.124, 7.449], [2.966, 1.516, 9.913], [8.862, 3.624, 9.557], [1.629, 8.667, 6.276], [6.421, 7.082, 12.606], [1.364, 0.086, 14.777], [0.78, 8.865, 9.196], [6.003, 7.747, 18.352], [1.655, 8.47, 7.903], [7.398, 9.168, 8.365], [1.29, 7.779, 11.958], [7.007, 0.479, 10.756], [0.53, 8.984, 12.683], [3.836, 0.393, 6.134], [2.869, 3.189, 7.364], [2.895, 8.127, 11.935], [0.127, 3.354, 7.668], [4.16, 8.244, 10.923], [7.943, 5.652, 6.085], [7.91, 9.407, 5.265], [0.91, 7.74, 10.348], [6.96, 10.434, 7.445], [3.933, 9.538, 9.955], [5.672, 6.67, 7.729], [6.789, 10.482, 5.824], [5.194, 10.15, 5.584], [0.022, 10.169, 9.318], [9.271, 9.757, 14.564], [5.534, 3.272, 6.49], [0.163, 10.1, 13.764], [0.074, 8.82, 5.788], [6.182, 8.06, 8.425], [6.534, 6.389, 6.398], [7.602, 4.289, 5.213], [2.514, 9.981, 5.882], [3.943, 3.288, 6.135], [5.642, 1.002, 9.947], [9.007, 8.393, 5.991], [5.84, 3.083, 14.451], [3.984, 0.674, 7.74], [2.973, 6.073, 6.303], [8.116, 2.613, 7.116], [3.692, 1.853, 5.38], [0.405, 2.177, 10.488], [1.866, 4.04, 9.449], [9.042, 3.619, 7.964], [3.614, 4.779, 5.481], [7.008, 1.477, 5.18], [4.264, 6.853, 10.095], [8.846, 6.849, 5.438], [2.471, 3.1, 11.845], [0.651, 5.775, 15.619], [8.65, 8.45, 7.589], [5.913, 5.393, 8.697], [4.171, 0.57, 9.362], [8.233, 1.586, 10.918], [9.407, 2.736, 10.799], [3.828, 3.958, 12.268], [5.279, 5.572, 10.234], [7.576, 9.72, 9.868], [4.474, 4.284, 10.806], [7.038, 2.917, 5.95], [6.711, 0.199, 12.31], [1.665, 5.462, 7.054], [4.743, 2.991, 13.198], [0.402, 5.99, 23.814], [3.29, 5.099, 13.244], [2.324, 9.477, 16.254], [8.042, 7.731, 21.805], [5.321, 0.736, 22.0], [3.558, 5.79, 16.095], [8.086, 2.479, 23.759], [4.082, 9.47, 20.13], [0.396, 2.49, 23.819], [2.748, 0.682, 19.623], [2.824, 7.869, 19.685], [0.113, 6.085, 17.564], [5.248, 9.562, 17.81], [0.394, 9.493, 23.82], [6.794, 4.231, 23.387], [7.626, 7.407, 19.6], [1.01, 7.364, 18.888], [5.284, 3.838, 15.763], [1.583, 0.184, 17.823], [6.215, 1.532, 14.743], [8.042, 4.228, 21.801], [8.086, 9.476, 23.765], [5.321, 4.236, 21.997], [1.544, 7.741, 23.391], [0.071, 0.738, 22.003], [0.091, 9.306, 18.67], [2.792, 7.747, 21.804], [6.676, 10.208, 19.049], [8.928, 7.821, 18.119], [8.042, 0.728, 21.807], [5.321, 7.739, 21.999], [9.314, 2.495, 20.13], [2.312, 6.284, 14.583], [0.069, 7.74, 22.004], [4.206, 2.486, 22.286], [6.792, 7.731, 23.39], [4.211, 10.115, 15.975], [6.91, 5.591, 19.026], [1.542, 0.741, 23.394], [8.091, 5.975, 23.76], [9.457, 2.485, 22.288], [1.522, 9.561, 20.062], [5.645, 2.484, 23.814], [2.837, 9.492, 23.764], [0.295, 8.574, 16.65], [3.391, 8.473, 17.792], [8.276, 4.251, 19.596], [8.704, 8.584, 16.141], [2.79, 4.152, 19.654], [4.33, 0.913, 18.263], [2.648, 8.141, 14.791], [8.181, 0.771, 19.632], [2.792, 4.239, 21.801], [2.842, 5.991, 23.755], [2.84, 2.494, 23.762], [9.459, 5.985, 22.288], [4.072, 2.486, 20.26], [4.25, 3.91, 18.212], [3.614, 6.025, 20.109], [9.455, 9.488, 22.291], [6.791, 0.731, 23.391], [8.379, 6.732, 15.694], [5.648, 5.984, 23.811], [4.209, 5.988, 22.282], [9.148, 6.031, 20.19], [0.071, 4.236, 22.003], [9.17, 9.471, 20.183], [1.683, 2.405, 19.44], [1.547, 4.238, 23.389], [4.205, 9.488, 22.289], [5.644, 9.484, 23.817], [2.792, 0.745, 21.807], [3.572, 3.991, 16.498], [0.29, 2.462, 17.499], [6.994, 2.562, 19.083], [1.505, 4.808, 18.244], [6.749, 9.158, 16.216], [9.962, 2.74, 15.156], [7.192, 3.88, 14.01], [2.253, 2.871, 16.07], [5.751, 7.082, 14.096], [8.342, 1.742, 13.64], [0.938, 6.472, 12.84], [1.33, 2.485, 14.012], [9.144, 5.494, 13.738], [5.962, 6.238, 16.468], [5.524, 9.75, 14.187], [9.373, 4.51, 17.903], [9.46, 3.529, 12.21], [9.383, 0.422, 18.027], [5.233, 2.42, 18.794], [5.494, 8.325, 11.88]]}, "structure_after_r2SCAN": {"cell_angstrom": [10.5, 10.5, 29.0], "elements": "O O Si O O Si O O O O Si Si O Si O O Si Si Si O Si O O O Si Si O O O O Si Si O O O O Si O O O O O Si O Si Si O Si O O O O Si O O O O O O O O Si O Si Si Si O O Si O O O O O Hf O O O O O O Hf Hf Hf Hf O Hf Hf O O O O O O O Hf O Hf O O O O O O Hf O Hf Hf O O Hf O Hf O O O O O Hf Hf Hf O O Hf O O O Hf O O O Hf Hf O O Hf O O O O Hf Hf O O Ga La O O O O O O O La O La La La La O O O Ga O", "tags": "10011100110111100111001010010100011010000001010000110001011001111111010121122121211112211111222221211221122211222122111111112222111221221211222211111111111111111111", "positions_angstrom": [[7.834, 7.282, 12.78], [4.109, 6.675, 7.309], [1.584, 4.051, 7.832], [10.151, 0.94, 12.695], [6.162, 5.905, 11.462], [1.87, 2.67, 10.295], [2.352, 7.379, 5.556], [8.678, 5.124, 7.449], [2.91, 1.497, 9.9], [8.842, 3.628, 9.545], [1.629, 8.667, 6.276], [6.257, 7.118, 12.578], [1.098, 0.105, 14.533], [0.631, 8.933, 9.061], [5.672, 8.002, 18.382], [1.655, 8.47, 7.903], [7.398, 9.168, 8.365], [1.044, 7.76, 11.77], [6.937, 0.469, 10.719], [0.271, 8.922, 12.552], [3.836, 0.393, 6.134], [2.869, 3.189, 7.364], [2.645, 8.124, 11.713], [0.127, 3.354, 7.668], [3.998, 8.203, 10.824], [7.943, 5.652, 6.085], [7.91, 9.407, 5.265], [0.583, 7.794, 10.191], [6.96, 10.434, 7.445], [3.854, 9.52, 9.88], [5.672, 6.67, 7.729], [6.789, 10.482, 5.824], [5.194, 10.15, 5.584], [-0.071, 10.273, 9.044], [8.998, 9.834, 14.369], [5.534, 3.272, 6.49], [-0.111, 10.107, 13.544], [0.074, 8.82, 5.788], [6.182, 8.06, 8.425], [6.534, 6.389, 6.398], [7.602, 4.289, 5.213], [2.514, 9.981, 5.882], [3.943, 3.288, 6.135], [5.585, 0.985, 9.908], [9.007, 8.393, 5.991], [5.663, 3.123, 14.385], [3.984, 0.674, 7.74], [2.973, 6.073, 6.303], [8.116, 2.613, 7.116], [3.692, 1.853, 5.38], [0.356, 2.158, 10.429], [1.849, 4.051, 9.436], [9.042, 3.619, 7.964], [3.614, 4.779, 5.481], [7.008, 1.477, 5.18], [4.168, 6.804, 10.023], [8.846, 6.849, 5.438], [2.384, 3.137, 11.781], [0.459, 5.849, 15.312], [8.65, 8.45, 7.589], [5.913, 5.393, 8.697], [4.116, 0.553, 9.348], [8.127, 1.603, 10.852], [9.353, 2.697, 10.771], [3.742, 4.004, 12.166], [5.216, 5.552, 10.2], [7.558, 9.71, 9.869], [4.448, 4.222, 10.711], [7.038, 2.917, 5.95], [6.587, 0.191, 12.255], [1.665, 5.462, 7.054], [4.558, 3.018, 13.151], [0.04, 6.166, 23.544], [3.253, 5.266, 12.991], [2.036, 9.522, 16.025], [7.681, 7.907, 21.535], [4.96, 0.911, 21.73], [3.314, 5.864, 15.865], [7.725, 2.655, 23.49], [3.727, 9.654, 19.816], [0.035, 2.666, 23.549], [2.379, 0.848, 19.359], [2.451, 8.011, 19.423], [-0.152, 6.231, 17.23], [4.887, 9.728, 17.652], [0.033, 9.668, 23.55], [6.433, 4.406, 23.117], [7.376, 7.618, 19.389], [0.651, 7.492, 18.649], [5.084, 3.91, 15.659], [1.273, 0.276, 17.553], [6.021, 1.567, 14.691], [7.681, 4.404, 21.532], [7.725, 9.652, 23.496], [4.96, 4.411, 21.727], [1.183, 7.917, 23.121], [-0.29, 0.914, 21.733], [-0.252, 9.458, 18.399], [2.43, 7.922, 21.534], [6.289, 10.649, 18.676], [8.591, 8.06, 17.869], [7.68, 0.903, 21.537], [4.96, 7.914, 21.729], [8.997, 2.684, 19.851], [2.151, 6.363, 14.317], [-0.292, 7.916, 21.734], [3.845, 2.662, 22.016], [6.431, 7.907, 23.12], [3.905, 10.226, 15.794], [6.679, 5.788, 18.584], [1.181, 0.916, 23.124], [7.73, 6.151, 23.49], [9.096, 2.661, 22.019], [1.148, 9.711, 19.816], [5.284, 2.66, 23.544], [2.476, 9.668, 23.495], [0.018, 8.594, 16.402], [3.076, 8.509, 17.535], [7.966, 4.426, 19.298], [8.4, 8.585, 15.877], [2.478, 4.318, 19.378], [3.919, 1.102, 17.982], [2.473, 8.221, 14.54], [7.87, 0.989, 19.361], [2.431, 4.414, 21.531], [2.481, 6.166, 23.485], [2.478, 2.669, 23.493], [9.098, 6.16, 22.018], [3.739, 2.64, 19.996], [3.974, 4.082, 17.996], [3.272, 6.19, 19.851], [9.094, 9.663, 22.022], [6.43, 0.906, 23.122], [8.254, 6.681, 15.621], [5.287, 6.16, 23.541], [3.848, 6.163, 22.013], [8.804, 6.195, 19.945], [-0.29, 4.411, 21.733], [8.751, 9.607, 19.901], [1.352, 2.578, 19.196], [1.186, 4.414, 23.119], [3.844, 9.664, 22.02], [5.283, 9.659, 23.548], [2.431, 0.92, 21.538], [3.319, 4.073, 16.272], [-0.003, 2.63, 17.257], [6.669, 2.801, 18.85], [1.251, 4.964, 17.919], [6.428, 9.077, 16.055], [9.73, 2.834, 14.962], [7.009, 3.891, 13.886], [2.012, 2.961, 15.803], [5.552, 7.141, 14.038], [8.12, 1.747, 13.566], [0.755, 6.413, 12.595], [1.08, 2.483, 13.786], [8.973, 5.462, 13.654], [5.645, 6.356, 16.479], [5.246, 9.76, 14.058], [9.126, 4.659, 17.653], [9.412, 3.506, 12.166], [9.095, 0.619, 17.796], [4.922, 2.531, 18.546], [5.296, 8.32, 11.816]]}, "run_times": ["melt and quench of 2 cells with the learned potential PET-MAD, 64 runs (164 atoms): 2,234 to 7,259 s each on 4 vCPUs (AMD EPYC, Intel Xeon).", "r²SCAN relaxation, 128 runs (164 atoms): 120 to 1,363 s each on 16 vCPUs (AMD EPYC, Intel Xeon).", "HSE06 single point, 4 runs (164 atoms): 431 to 812 s each on 16 vCPUs (AMD EPYC, Intel Xeon)."]}